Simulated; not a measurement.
{"fragment": "Ti(N(CH3)2)2Cl", "formula": "TiC4H12N2Cl", "face": "C54-TiSi₂(111)", "about": "Part of a network of reactions for the thermal atomic layer deposition of TiSi2 on itself. The slab was cut from the crystal at rev-vdW-DF2's lattice (a = 4.805, b = 8.267, c = 8.541 Å), and is 6.9 Å thick, with its lowest 42% of atoms held and Si outermost. In rev-vdW-DF2 it had the lowest surface energy of 26 endings of 9 low-index faces that aren't polar, each in its smallest cell, at chemical potentials midway between those of the film's equilibria with its two neighbouring solids. In rev-vdW-DF2's tests of this slab with Cl, CO and an adatom, a finer k-mesh than the energies' moved an energy of adsorption by up to 0.01 eV (1.1%), a wider cell (where the site was the same) by 0.006 eV (0.5%), and more held layers by 0.04 eV (3.5%), where the percentages are of those energies' mean size. The film is taken to be this form of the crystal, though it may grow in another, or be amorphous.", "method": "Plane-wave PAW DFT. rev-vdW-DF2 made the structures and vibrations, from starts that learned potentials proposed, and r²SCAN+rVV10, optB88-vdW and RPBE are single points on those structures. optB88-vdW is close kin to rev-vdW-DF2, so their agreement shows little, and RPBE has no dispersion, so it binds large fragments too weakly. A star marks what is adsorbed. Each fragment is alone in its cell on a clean face, where a film that grows is crowded and rough. Energies are electronic, with no zero-point energy unless they say so. The slab is Ti24Si48, with its lowest 30 atoms held, in a cell of 1.36 nm² by 25 Å, with a dipole correction. Its k-mesh is 2×2 shifted for structures and 3×3 for energies, which are extrapolated from a Gaussian smearing of 0.2 eV. Each energy had a search for lower electronic states. rev-vdW-DF2's also tested for a magnet, and the other methods have spin only where it found one. Free molecules and solids were relaxed in rev-vdW-DF2 too, in cells and meshes of their own, and each method has one cutoff for them and the slab. Atoms count as bonded within 1.22 times the sum of their covalent radii plus 0.1 Å, and hollows of different stacking aren't told apart. Wavenumbers are with the slab held still, so by the reduced mass the stretch of a bond to one of its atoms is too low, by up to about half where that atom is much the lighter.", "search": "The learned potential PET-MAD relaxed 112 starts, which were made by docking it at random sites. It then tried 96 changes to the lowest. Another learned potential relaxed 144 more starts. DFT relaxed 5 of the proposed structures.", "known_errors": ["Against 9 binding energies of H, O and small molecules on Ru, Rh and Ir, derived from measurements, the mean absolute error was 0.33 eV (29% of the mean size) in rev-vdW-DF2, 0.49 (43%) in r²SCAN+rVV10, 0.33 (29%) in optB88-vdW and 0.29 (25%) in RPBE. In rev-vdW-DF2, all of them were too strong. RPBE's error is mostly that of NH₃ and two alkanes, which it binds too weakly or not at all. In rev-vdW-DF2, 7 differences between them of over 0.2 eV (0.61 on average) were 25% off, and 100% had the right sign. So rev-vdW-DF2 missed our pass mark (0.2 eV and 25%, with differences under 50% off and 85% right in sign). Trends between faces are barely tested. No measured case had a halogen, a precursor or a large ligand, or was on Mo or a compound.", "In all 26 whole reactions that were checked against tabulated enthalpies (of metal halides, carbonyls and RuO₄), all four methods put the way from the gaseous precursor to the film too far uphill, by a mean 1.6 to 1.9 eV a molecule (47% to 57% of the mean size). Their spread doesn't show this error, and how it's shared among the steps is unknown.", "A random 75 early fragments were searched again, about three times as hard and from another seed. In rev-vdW-DF2 that found a state over 0.1 eV lower (3% of a mean formation energy) in 6 of them, by at most 0.8 eV. The larger ones among them had had about 50 to 65 starts on PET-MAD, where later ones have 112."], "first_starts_that_became_something_else_on_PET-MAD": {"Ti(N(CH3)2)2* + Cl*": 2}, "formation_energy_eV": {"reaction": "Ti(solid) + 4 CH4(g) + 2 NH3(g) + HCl(g) → Ti(N(CH3)2)2Cl* + 5.5 H2(g)", "rev-vdW-DF2": -0.2, "r²SCAN+rVV10": 0.07, "optB88-vdW": -0.48, "RPBE": 2.18, "range": "2.66 eV, 363% of their mean size (0.55 eV without RPBE)", "signs": "differ"}, "in_rev-vdW-DF2": {"bonded": "Ti to 3 Si and 2 Ti; N to 1 Si (×2)", "bonds_to_the_slab_Å": {"Ti1–Si(s)": [2.6, 2.65, 2.87], "Ti1–Ti(s)": [3.13, 3.14], "N6–Si(s)": [1.87], "N15–Si(s)": [1.84]}, "own_bonds_Å": {"Ti1–N6": 2.22, "C2–N6": 1.48, "N6–C7": 1.49, "Ti1–N15": 2.33, "C11–N15": 1.48, "N15–C16": 1.47, "Ti1–Cl20": 2.28}, "bader_charge_e": -0.55, "bader_charges_e": {"Ti1": 1.49, "C2": 0.29, "N6": -1.39, "C7": 0.29, "C11": 0.3, "N15": -1.39, "C16": 0.31, "Cl20": -0.61}, "work_function_eV": {"clean": 4.68, "with_it": 4.11}, "d_band_centre_of_the_bonded_atoms_when_clean_eV": 1.08, "largest_move_of_a_slab_atom_Å": 0.37, "poses_and_their_eV_above_it_on_the_structures_mesh": [["Ti to 3 Si and 2 Ti; N to 1 Si (×2)", 0.0], ["Ti to 3 Si and 1 Ti; N to 1 Si (×2)", 0.03], ["Ti to 3 Si and 1 Ti; N to 1 Si (×2)", 0.08]], "structure_Å": "Ti1 0.00 0.00 1.18; C2 -2.83 -0.13 2.56; H3 -2.98 -1.01 1.92; H4 -2.41 -0.46 3.53; H5 -3.82 0.33 2.75; N6 -1.92 0.83 1.92; C7 -1.81 2.03 2.79; H8 -1.42 1.74 3.78; H9 -2.80 2.50 2.91; H10 -1.12 2.76 2.34; C11 1.86 -2.21 2.73; H12 2.13 -3.27 2.84; H13 2.64 -1.69 2.16; H14 1.79 -1.74 3.72; N15 0.56 -2.09 2.03; C16 -0.49 -2.78 2.80; H17 -0.20 -3.83 3.00; H18 -1.44 -2.78 2.25; H19 -0.63 -2.27 3.77; Cl20 1.19 0.90 2.90; Ti(s) -0.79 0.15 -1.85; Ti(s) 2.16 -0.63 -1.02; Si(s) 1.05 1.67 -0.51; Si(s) -2.34 1.32 0.16; Si(s) 0.65 -2.38 0.21"}, "doubts": ["Some of these results are doubtful; see the notes after them."], "notes_on_the_results": {"doubts": ["In DFT 1 of its 5 starts didn't stay whole, and the lowest of those became Ti(N(CH3)2)Cl* + N(CH3)2*, so this minimum may be a high and short-lived one, whose energy is no guide to how strongly the face binds it."]}, "run_times": ["a search for a fragment's poses with the learned potential PET-MAD (92 atoms): 723 s on 16 vCPUs (AMD EPYC).", "relaxations with a learned potential, and not DFT (92 atoms): 41 s on one shared H100.", "rev-vdW-DF2 relaxation of a slab, 6 runs (72 to 92 atoms): 25 to 364 s each on 16 vCPUs (AMD EPYC).", "rev-vdW-DF2 single point on a slab, with a search for lower electronic states, 4 runs (72 to 92 atoms): 14 to 496 s each on 16 vCPUs (AMD EPYC).", "r²SCAN+rVV10 single point on a slab, with a search for lower electronic states, 2 runs (72 to 92 atoms): 85 to 172 s each on 16 vCPUs (AMD EPYC).", "optB88-vdW single point on a slab, with a search for lower electronic states, 2 runs (72 to 92 atoms): 27 to 49 s each on 16 vCPUs (AMD EPYC).", "RPBE single point on a slab, with a search for lower electronic states, 2 runs (72 to 92 atoms): 19 to 35 s each on 16 vCPUs (AMD EPYC).", "rev-vdW-DF2 force constants of an adsorbate by finite differences in the DFT code, 4 runs (92 atoms): 436 to 604 s each on 16 vCPUs (AMD EPYC, Intel Xeon)."]}